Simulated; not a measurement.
{"film": "TiSi2", "face": "C54-TiSi₂(131)", "precursor": "TiI4", "co_reactants": ["SiH4", "H2"], "about": "A calculated cycle of thermal atomic layer deposition (ALD), in growth on one face of the film itself, so it says nothing of nucleation on another material. Its values are calculated, and use a measurement only where they say so. The precursor and the process may never have been tried, and volatility wasn't calculated. * marks an adsorbed species, (g) a gas and (s) a solid. Formulas show which atoms are joined, and no multiple bonds.", "caveat": "In rev-vdW-DF2's tests of this slab with Cl, CO and an adatom, a finer k-mesh than the energies' moved an energy of adsorption by up to 0.01 eV (0.8%), a wider cell (where the site was the same) by 0.008 eV (0.5%), and more held layers by 0.01 eV (0.7%), where the percentages are of those energies' mean size. By rev-vdW-DF2's static energies this ending would take up more Si even at the film's Si-poor limit, so a lone fragment here binds to a face that would probably be partly covered. The film is taken to be this form of the crystal, though it may grow in another, or be amorphous.", "series": ["Thermal ALD on C54-TiSi₂(131) with SiH4 and then H2, in which the metal's precursor changes", "Thermal ALD on C54-TiSi₂(131) from TiI4, in which the co-reactant changes", "Thermal ALD from TiI4 and SiH4 and then H2, in which the film or its face changes"], "conditions": "TiI4 at 10 Pa for 2 s, then SiH4 at 100 Pa for 10 s, then H2 at 100 Pa for 10 s, each followed by 5 s in vacuum.", "method": {"slab": "The slab was cut from the crystal at rev-vdW-DF2's lattice (a = 4.805, b = 8.267, c = 8.541 Å), and is 7.5 Å thick, with its lowest 50% of atoms held and Si and Ti outermost. In rev-vdW-DF2 its surface energy is 10% above that of the lowest face that was tried, (111), at chemical potentials midway between those of the film's equilibria with its two neighbouring solids.", "dft": "Plane-wave PAW DFT in our DFT code. Each adsorbed fragment and each step was calculated alone on a slab about 11 to 14 Å wide. Learned potentials proposed poses and paths, and rev-vdW-DF2 gave the structures and the adsorbates' harmonic vibrations. r²SCAN+rVV10, optB88-vdW and RPBE are single points on those. optB88-vdW is close kin to rev-vdW-DF2, so their agreement shows little. RPBE has no dispersion, and can leave a molecule unbound on those structures, which acts as a false barrier to its landing, so its kinetics means little for bulky precursors.", "network": "The steps were listed by rule: the loss of each ligand, the scissions of small fragments, chosen transfers of H and of ligands, and the ways to volatile products. A step outside that list may be faster. A metal complex or silane that any of our cycles doses is taken only in the pose in which it lands, even where a step makes it on the face. Some have a form that is lower by 0.2 to about 2 eV, so such a step can be far too slow.", "rates": "Harmonic transition-state theory, on the adsorbates' own modes less a saddle's lowest, with those under 50 cm⁻¹ raised to that, and ideal gases with their full entropy. There's no tunnelling, and equivalent paths count once. Diffusion and a molecule's landing in its adsorbed state are assumed to have no barrier. An atom joins or leaves a solid, with no barrier, as a bare adatom. On a flat face a lone one usually lies well above the solid, so the last ligand may leave more easily at a real step or island. A metal atom can also do so with one of the face's O, as at a kink, and in a further run with one halogen. Either can give etching, which may or may not be real. Where DFT's layers of a compound film's own elements, or of Al or Zn, gather into islands, atoms also pass straight between those and the solids, which can speed etching as well as growth, though a step's values are a lone adatom's. Other atoms first have to leave theirs.", "simulation": "Our own mean-field rate equations, with 15 sites a nm² and nothing fitted to measurements, ran from the clean face for up to 100 cycles. Residues can go on building up for thousands, so even a growth that isn't marked as still changing may later fall, or stop. By-products never return, one with a metal, Si or B but no C or H leaves no faster than its vapour pressure in that functional allows (where it isn't also a reactant, and the calculated solids and 100 Pa of O2 can make it up; RPBE's is often many powers of ten above the others', and can give false etching), and the face keeps its structure. In a cycle, residues stay on top and block the face, and a solid that their chemical potentials favour is only noted. The precursor was also run by itself, on the steps that all its cycles on this face share, and once more with its metal's carbides, nitrides, oxides and phosphides free to grow and one atomic layer of the film within reach. Any carbon of its own can also become graphite, with no barrier, in a third such run, and in no other. In those three its own O, and its N except on a nitride, are crowded as its other fragments are. No other solid has a surface of its own, so the model can miss the growth of an oxide that ends a real window. The cycles ended sooner only where they repeated exactly, or were very slow to integrate. Any others are marked as still changing if their deposit varied by over 5% plus 0.005 atoms a nm² in the last 30, unless they swing. A swing's mean can depend on the time steps. The metal and each calculated compound of the film's two elements can grow, with no barrier to nucleation or to mixing, though a bare metal atom reaches a compound only through its pure solid, and one atomic layer of the earlier film can react in each cycle, or in the whole of a reactant's run by itself. Many windows rest on that depth. Si or B that nothing takes up stays adsorbed, so its dose limits itself by assumption. Bare foreign adatoms that are under 1e-20 a site name no solid, unless the face also holds islands of them, or bare carbon chains. A gas whose solids weren't calculated is assumed to have another halide's vapour pressure: TiI3 takes TiBr3's. In rev-vdW-DF2 at 300 °C, 37 pairs of one metal's like chlorides, bromides and iodides, of which at least one was under 100 Pa, differed by a mean 0.8 powers of ten (6% of the free energy of vaporisation), and Mo's and Rh's fluorides by up to 4.", "crowding": "A fragment's binding weakens as in DFT's layers of it, or of one with the same two or more atoms other than H, and steeply beyond the densest, which a small cell can make too sharp for a large ligand. Any other, and NH3, is raised by the layer's spreading pressure times its van der Waals footprint, and if it's volatile by at most its binding. Any attraction in DFT's layers is left out, unless single atoms gather into islands. A gas with a calculated vapour pressure counts as volatile above 1e-4 Pa, a sharp switch that can itself start or stop the growth. Only this cycle's own layers lend their curves, so another cycle on this face may crowd the same fragment differently. A molecule that may lie on top of the layer takes almost no room, so one that evaporates slowly can pile up past a layer. A metal complex's saddle is raised as its reactants are, and any other by the mean of its two sides. There are no hydrogen bonds between unlike species, so NH3 and H2O are hindered too much. In 5678 of our rev-vdW-DF2 calculations of a fragment or a saddle in a layer of another, made after this rule was chosen, the mean rise was 0.52 eV, and 0.80 eV by this rule, whose mean error was 0.50 eV (77% of the rises' mean size). 40% of those layers were of O, CO, Cl or F, and 75% on pure metals. A full layer can jam, since a step's products need their whole size in it, which can give a false lack of growth. Growth can be very sensitive to those sizes: making one residue 7% smaller cut one cycle's a hundredfold, and giving fragments that differ only in H their own sizes, in place of one, moved some onsets by over 200 K, in several functionals alike. The model also assumes that H crowds only H, that bare metal atoms crowd only each other, that a co-reactant's own O, N, halogen, Si, B, Al or Zn species crowd only each other (but for O beside a halide or oxide precursor), and that all the rest crowd each other. In DFT's layers those groups do crowd each other. The assumption stands in for a real layer's defects and for reactions on top of it, so the groups' amounts can add up to more than a real face holds. One further run has a single group."}, "checks_against_measurements": ["This model missed our pass mark against published processes (70% of each outcome right, and temperatures within 50 K, better than guessing their median and 75% in order). So did an earlier version, whose cases guided its changes. It ran at its own doses, on flat faces, and is fitted to no case, but wasn't built blind to any. Growth counted, self-limited or not, at any temperature that the paper tried, unless one foreign solid stayed favoured. The figures are rev-vdW-DF2's. Its new cases are too few for a pass. Of 6 processes that grew the metal, it grew it in 3, but all of those are just old cases with one more dose. In 6 that grew an oxide or a nitride, it grew no metal, but nothing else either. For 7 precursors, its temperatures of decomposition were a mean 219 K from the published ones (42% of the absolute temperature; +162 K with its sign), or 120 K (23%; +40 K) if their carbon can become graphite, against 85 K for guessing their median. Many of the published ones are only upper bounds, and one is disputed. On the old cases, which are no test of the changes, it grew the metal in 19 of the 24 that did (RPBE in 4, and rev-vdW-DF2 in 2 if every adsorbate crowds every other), and wrongly in 3 of the 11 that didn't. It was off by 78 K (16%; +58 K) in 18 lowest reported temperatures of growth, against 47 K for guessing, and by 267 K (50%; +255 K) in 8 of decomposition, or 126 K (24%; +37 K) with graphite, against 86 K. Temperatures outside 50 to 650 °C count as those ends, and without graphite 9 of the 15 precursors didn't decompose below 650 °C. Most of the processes that grew the metal burn the ligands of Ru, Rh or Ir, and none confirms the model's growth from a chloride, or of a silicide or an aluminide.", "The model also missed our pass mark on published processes for Co, Cu, Ni, Pt, W and four nitrides, with no silicide or aluminide among them. They were listed beforehand, but the model was then changed after runs on closely related cycles, and a few weren't calculated. In rev-vdW-DF2 it grew the metal in 13 of 15 that did (7 if every adsorbate crowds every other, and 4 in RPBE), though two of those were only a Cu precursor's own decomposition. The count stayed at 13 until more of nitrogen's steps were added, which made it 14, but that came after these results had been seen, so the gain is no test. It grew the metal in just 2 of 12 more that had been set aside as poorer tests. It grew a conducting nitride in 2 of 10 that did, and only from 450 °C. Of 28 that gave an oxide, another nitride or nothing, it wrongly grew the conductor in 11 (4 with that crowding), and nothing in 14. With O₂ or O₃ as the only co-reactant, all 12 processes of Co, Cu, Ni and W really gave oxides, but it gave the metal in 7. It was off by a mean 122 K (23% of the absolute temperature; +89 K with its sign) in 11 lowest reported temperatures of growth, most of all on the nitrides, against 79 K for guessing their median. In 11 temperatures of decomposition, many only bounds and none on Cu or Ni, it was off by 264 K (51%; +264 K), or 135 K (26%; +84 K) with graphite, against 66 K. Those figures count as 650 °C the 2 that didn't grow below that, and the 7 that didn't decompose (1 with graphite).", "Against the tabulated enthalpies of 26 whole reactions of 12 precursors (halides, carbonyls and RuO₄), for each molecule of precursor, the mean absolute error was 1.57 eV (47% of the mean size) in rev-vdW-DF2, 1.59 (47%) in r²SCAN+rVV10, 1.94 (57%) in optB88-vdW and 1.76 (52%) in RPBE. Every one was too far uphill in every method, so the methods' spread doesn't show this error. VASP repeated three of them in all but RPBE, and was a further 0.05 to 0.36 eV uphill (2% to 13% of the error). In rev-vdW-DF2, 93 differences between them of over 0.3 eV (5.1 on average) were 15% off, and 95% had the right sign. So rev-vdW-DF2 missed our pass mark (0.5 eV and 15%). For 3 that burn two precursors' ligands, the mean absolute error was 5.53 eV (8.9% of the mean size) in rev-vdW-DF2, 4.46 (7.1%) in r²SCAN+rVV10, 5.67 (9.1%) in optB88-vdW and 4.88 (7.8%) in RPBE. So rev-vdW-DF2 missed our pass mark (the same).", "Against 15 barriers of small molecules on Ru, Rh, Ir and NiAl, derived from measurements (three are those of functionals that match molecular beams, one of them RPBE), the mean absolute error was 0.41 eV (46% of the mean size) in rev-vdW-DF2, 0.50 (55%) in r²SCAN+rVV10, 0.35 (39%) in optB88-vdW and 0.16 (18%) in RPBE. On average rev-vdW-DF2 put the 7 from the gas 0.56 eV (77%) too low, the 5 splittings on the surface 0.29 eV (31%) too low and the 3 recombinations 0.28 eV (22%) too high. In rev-vdW-DF2, 29 differences between them of over 0.2 eV (0.87 on average) were 58% off, and 86% had the right sign. So rev-vdW-DF2 missed our pass mark (0.2 eV and 25%, with differences under 50% off and 85% right in sign). RPBE met it. Trends between faces are barely tested. No measured case had a halogen, a precursor or a large ligand, or was on Mo or a silicide.", "Against 9 binding energies of H, O and small molecules on Ru, Rh and Ir, derived from measurements, the mean absolute error was 0.33 eV (29% of the mean size) in rev-vdW-DF2, 0.49 (43%) in r²SCAN+rVV10, 0.33 (29%) in optB88-vdW and 0.29 (25%) in RPBE. In rev-vdW-DF2, all of them were too strong. RPBE's error is mostly that of NH₃ and two alkanes, which it binds too weakly or not at all. In rev-vdW-DF2, 7 differences between them of over 0.2 eV (0.61 on average) were 25% off, and 100% had the right sign. So rev-vdW-DF2 missed our pass mark (0.2 eV and 25%, with differences under 50% off and 85% right in sign). Trends between faces are barely tested. No measured case had a halogen, a precursor or a large ligand, or was on Mo or a compound."], "this_network": {"fragments": 25, "steps": {"with a saddle": 25, "with no saddle on their lowest proposed path": 6, "with an estimated top": 1, "dropped, since a fragment of theirs falls apart by itself": 2, "left out for want of a value": 1}, "layers": 6, "left_out": ["SiI* + H* → HI* + Si*"]}, "how_steps_are_given": "Each functional's list is the reaction energy and the barrier (electronic, in eV), and log10 of the rate constant per second at 200, 300 and 400 °C. All are for the bare face, and count from reactants that lie apart, so crowding changes them. A rate is the constant times each reactant's coverage, and a landing's is for one site at its dose's pressure. The bonds and the prefactor are rev-vdW-DF2's, and the prefactor goes with the electronic barrier at 300 °C. The lists of fastest steps rank only scissions, chosen transfers and desorption, and not additions or most other reverse steps, which may be faster.", "cycle": {"simulation": "rev-vdW-DF2's at 350 °C", "outcome": "self-limited growth", "its last cycle's balance for each Ti atom, to two figures, without traces but with side reactions, which an endless supply of gas can make huge": "1.1 TiI4(g) + 3.6 SiH4(g) → TiSi2(s) + 0.11 TiI3(g) + 0.46 SiI4(g) + 1.1 SiI2(g) + 0.08 SiH3I(g) + 7.1 H2(g)", "doubt": "For its gases to leave at 350 °C, the model's crowding has to weaken their binding: SiI4's by at least 2.1 eV. On a real face they may stay, or react in another way.", "route": "One closed route along that cycle's net flows, for one unit of TiSi2. Others run beside it, so its net reaction needn't be the balance. On balance this route takes up no H2.", "net": {"reaction": "TiI4(g) + 4 SiH4(g) → TiSi2(s) + 2 SiI2(g) + 8 H2(g)", "electronic energy, and free energy at 200, 300 and 400 °C with each gas at 1 bar, in eV": {"rev-vdW-DF2": [2.23, -0.85, -1.43, -2.02], "r²SCAN+rVV10": [3.1, 0.02, -0.56, -1.15], "optB88-vdW": [2.8, -0.28, -0.85, -1.45], "RPBE": [2.75, -0.34, -0.91, -1.51]}, "agreement": "The functionals agree on the sign at 300 °C, where they differ by up to 0.87 eV, or 93% of its mean size.", "by_other_methods": {"about": "Enthalpy at 298 K, partly from measurement. The gases and the solid's free atoms are in each method, in Gaussians, with rev-vdW-DF2's vibrations. The atoms condense by their elements' measured enthalpies of sublimation (CRC Handbook, 2000), and a compound forms from its elements in rev-vdW-DF2. It has no spin–orbit coupling, whose lowering of a heavy atom would put deposition further downhill. No rate or simulation uses it. Against the tabulated enthalpies of 12 reductions of gaseous halides and oxides by H₂, the mean absolute error was 0.46 eV (20% of the mean size) in ωB97M-V, 0.55 (23%) in ωB97M(2) and 0.35 (15%) in CCSD(T). So ωB97M-V missed our pass mark (0.5 eV and 15%). On the 26 reactions by which the slabs' methods were checked, the mean absolute error was 0.72 eV (21% of the mean size) in ωB97M-V, 0.85 (25%) in ωB97M(2) and 0.32 (9.4%) in CCSD(T). On the 3 that burn ligands, the mean absolute error was 1.68 eV (2.7% of the mean size) in ωB97M-V, 1.68 (2.7%) in ωB97M(2) and 0.32 (2.1%) in CCSD(T) (on the 1 that gave a value). No scored case had Rh or Ir.", "enthalpy_at_25_°C_eV": {"CCSD(T)": 2.06, "ωB97M-V": 1.37, "ωB97M(2)": 2.41}}}, "doses": [{"dose": "TiI4", "sum": "TiI4(g) + 4 Si* → TiSi2(s) + 2 SiI2(g)", "steps": [{"step": "TiI4(g) → TiI4*", "rev-vdW-DF2": [-4.06, 0.0, 3.5, 3.5, 3.5], "r²SCAN+rVV10": [-4.24, 0.0, 3.5, 3.5, 3.5], "optB88-vdW": [-3.95, 0.0, 3.5, 3.5, 3.5], "RPBE": [-1.98, 0.0, 3.5, 3.5, 3.5]}, {"step": "TiI4* → TiI3* + I*, with no saddle by assumption", "note": "Many starts of TiI4* fell apart as they relaxed on the learned potential PET-MAD, so the simulation lets it split and rejoin with no saddle, beside any path that has one. DFT didn't test that.", "reaction_energy_eV": {"rev-vdW-DF2": -0.58, "r²SCAN+rVV10": -0.61, "optB88-vdW": -0.66, "RPBE": -0.87}}, {"step": "TiI3* → TiI2* + I*", "rev-vdW-DF2": [-0.24, 0.16, 10.8, 11.1, 11.4], "r²SCAN+rVV10": [-0.24, 0.15, 10.9, 11.2, 11.4], "optB88-vdW": [-0.33, 0.14, 11.1, 11.3, 11.5], "RPBE": [-0.48, 0.1, 11.5, 11.7, 11.8], "bonds_at_the_saddle": "Ti–I 3.61 Å", "log10_prefactor": 12.6}, {"step": "TiI2* → TiI* + I*", "rev-vdW-DF2": [0.66, 0.76, 4.4, 5.8, 6.8], "r²SCAN+rVV10": [0.69, 0.82, 3.7, 5.2, 6.3], "optB88-vdW": [0.64, 0.77, 4.3, 5.8, 6.8], "RPBE": [0.63, 0.76, 4.4, 5.8, 6.8], "bonds_at_the_saddle": "Ti–I 4.04 Å", "log10_prefactor": 12.5}, {"step": "TiI* → Ti* + I*", "rev-vdW-DF2": [0.69, 0.69, 4.8, 6.1, 7.0], "r²SCAN+rVV10": [0.78, 0.78, 4.1, 5.5, 6.5], "optB88-vdW": [0.67, 0.68, 4.9, 6.2, 7.1], "RPBE": [0.69, 0.69, 4.8, 6.1, 7.0], "bonds_at_the_saddle": "Ti–I 3.93 Å", "log10_prefactor": 12.2}, {"step": "Si* + I* → SiI*", "times": "2", "note": "Its lowest proposed path had no saddle. Any further barrier is the height of a pose on that path over the lowest one.", "rev-vdW-DF2": [0.51, 0.51, 7.5, 8.6, 9.3], "r²SCAN+rVV10": [0.52, 0.52, 7.4, 8.5, 9.2], "optB88-vdW": [0.56, 0.56, 7.0, 8.1, 8.9], "RPBE": [0.53, 0.54, 7.3, 8.4, 9.1], "log10_prefactor": 13.1}, {"step": "SiI* + I* → SiI2*", "times": "2", "note": "In DFT further bonds parted beyond its top.", "rev-vdW-DF2": [1.29, 1.29, -0.7, 1.7, 3.5], "r²SCAN+rVV10": [1.4, 1.4, -1.9, 0.8, 2.7], "optB88-vdW": [1.26, 1.26, -0.4, 2.0, 3.8], "RPBE": [1.21, 1.21, 0.1, 2.4, 4.1], "bonds_at_the_saddle": "Si–I 2.84 Å", "log10_prefactor": 13.1}, {"step": "SiI2* → SiI2(g)", "times": "2", "rev-vdW-DF2": [3.09, 3.09, -14.7, -9.2, -5.3], "r²SCAN+rVV10": [3.36, 3.36, -17.6, -11.5, -7.3], "optB88-vdW": [3.09, 3.09, -14.7, -9.2, -5.3], "RPBE": [2.15, 2.15, -4.7, -0.9, 1.7], "log10_prefactor": 18.0}, {"step": "Ti* → Ti(s)", "reaction_energy_eV": {"rev-vdW-DF2": -0.28, "r²SCAN+rVV10": -0.21, "optB88-vdW": -0.27, "RPBE": -0.27}}, {"step": "1/2 Ti(s) + Si* → 1/2 TiSi2(s)", "times": "2", "reaction_energy_eV": {"rev-vdW-DF2": -0.21, "r²SCAN+rVV10": -0.22, "optB88-vdW": -0.13, "RPBE": -0.18}}]}, {"dose": "SiH4", "sum": "4 SiH4(g) → 8 H2(g) + 4 Si*", "steps": [{"step": "SiH4(g) → SiH4*", "times": "4", "rev-vdW-DF2": [-1.11, 0.0, 5.2, 5.1, 5.1], "r²SCAN+rVV10": [-1.18, 0.0, 5.2, 5.1, 5.1], "optB88-vdW": [-1.02, 0.0, 5.2, 5.1, 5.1], "RPBE": [-0.44, 0.0, 5.2, 5.1, 5.1]}, {"step": "SiH4* → SiH3* + H*", "times": "4", "rev-vdW-DF2": [-0.57, 0.07, 12.8, 12.9, 13.0], "r²SCAN+rVV10": [-0.65, 0.09, 12.7, 12.8, 12.9], "optB88-vdW": [-0.52, 0.09, 12.6, 12.7, 12.8], "RPBE": [-0.57, 0.06, 12.9, 13.0, 13.0], "bonds_at_the_saddle": "Si–H 2.00 Å", "log10_prefactor": 13.5}, {"step": "SiH3* → SiH2* + H*", "times": "4", "rev-vdW-DF2": [-0.07, 0.37, 9.9, 10.6, 11.0], "r²SCAN+rVV10": [-0.07, 0.4, 9.7, 10.3, 10.8], "optB88-vdW": [-0.06, 0.36, 10.0, 10.7, 11.1], "RPBE": [-0.03, 0.41, 9.5, 10.2, 10.7], "bonds_at_the_saddle": "Si–H 2.75 Å", "log10_prefactor": 13.8}, {"step": "SiH2* → SiH* + H*", "times": "4", "rev-vdW-DF2": [0.02, 0.31, 10.5, 11.0, 11.4], "r²SCAN+rVV10": [0.13, 0.35, 10.1, 10.7, 11.1], "optB88-vdW": [0.03, 0.34, 10.2, 10.7, 11.2], "RPBE": [0.09, 0.32, 10.4, 10.9, 11.3], "bonds_at_the_saddle": "Si–H 2.15 Å", "log10_prefactor": 13.7}, {"step": "SiH* → Si* + H*", "times": "4", "rev-vdW-DF2": [-0.06, 0.19, 11.5, 11.9, 12.1], "r²SCAN+rVV10": [-0.04, 0.22, 11.2, 11.6, 11.8], "optB88-vdW": [-0.04, 0.22, 11.2, 11.6, 11.8], "RPBE": [-0.04, 0.19, 11.6, 11.9, 12.1], "bonds_at_the_saddle": "Si–H 1.98 Å", "log10_prefactor": 13.5}, {"step": "2 H* → H2*", "times": "8", "rev-vdW-DF2": [0.09, 0.53, 7.7, 8.7, 9.4], "r²SCAN+rVV10": [0.08, 0.51, 8.0, 8.9, 9.5], "optB88-vdW": [0.07, 0.58, 7.2, 8.2, 9.0], "RPBE": [0.02, 0.5, 8.0, 8.9, 9.6], "bonds_at_the_saddle": "H–H 1.12 Å", "log10_prefactor": 13.3}, {"step": "H2* → H2(g)", "times": "8", "rev-vdW-DF2": [0.39, 0.39, 10.4, 10.9, 11.3], "r²SCAN+rVV10": [0.43, 0.43, 9.9, 10.5, 11.0], "optB88-vdW": [0.38, 0.38, 10.4, 11.0, 11.3], "RPBE": [0.17, 0.17, 12.7, 12.8, 12.9], "log10_prefactor": 14.3}]}]}, "competing_reactions": {"fastest_steps_of_each_reactant_and_ligand": {"TiI4*": [{"step": "TiI4* → TiI3* + I*", "rev-vdW-DF2": [-0.58, 0.04, 12.2, 12.2, 12.3], "r²SCAN+rVV10": [-0.61, 0.05, 12.1, 12.2, 12.2], "optB88-vdW": [-0.66, 0.01, 12.5, 12.5, 12.5], "RPBE": [-0.87, 0.0, 12.6, 12.6, 12.6], "bonds_at_the_saddle": "Ti–I 3.20 Å", "log10_prefactor": 12.6}, {"step": "TiI4* + H* → TiI3* + HI*", "note": "Its lowest proposed path only rose, with no saddle, so the barrier is a lower bound for that path.", "rev-vdW-DF2": [0.93, 1.32, 0.3, 2.7, 4.4], "r²SCAN+rVV10": [0.97, 1.34, 0.1, 2.6, 4.3], "optB88-vdW": [0.89, 1.3, 0.5, 2.9, 4.5], "RPBE": [0.57, 1.15, 2.1, 4.2, 5.6], "log10_prefactor": 14.3}, {"step": "TiI4* + SiH3* → TiI3* + SiH3I*", "rev-vdW-DF2": [0.52, 1.29, -1.2, 1.3, 3.1], "r²SCAN+rVV10": [0.65, 1.56, -4.0, -1.0, 1.1], "optB88-vdW": [0.43, 1.19, 0.0, 2.3, 3.9], "RPBE": [0.3, 1.21, -0.3, 2.1, 3.7], "bonds_at_the_saddle": "Ti–I 3.04 Å, I–Si 3.00 Å", "log10_prefactor": 12.7}, {"step": "TiI4* → TiI4(g)", "rev-vdW-DF2": [4.06, 4.06, -24.5, -17.2, -12.1], "r²SCAN+rVV10": [4.24, 4.24, -26.5, -18.8, -13.4], "optB88-vdW": [3.95, 3.95, -23.3, -16.2, -11.2], "RPBE": [1.98, 1.98, -2.4, 1.1, 3.5], "log10_prefactor": 18.5}], "SiH4*": [{"step": "SiH4* → SiH3* + H*", "values": "as above"}, {"step": "SiH4* → SiH4(g)", "rev-vdW-DF2": [1.11, 1.11, 4.5, 6.4, 7.8], "r²SCAN+rVV10": [1.18, 1.18, 3.7, 5.8, 7.2], "optB88-vdW": [1.02, 1.02, 5.5, 7.2, 8.5], "RPBE": [0.44, 0.44, 11.6, 12.3, 12.8], "log10_prefactor": 16.2}, {"step": "SiH4* + I* → SiH3* + HI*", "rev-vdW-DF2": [0.95, 2.36, -10.1, -5.8, -2.8], "r²SCAN+rVV10": [0.93, 2.59, -12.7, -7.9, -4.6], "optB88-vdW": [1.04, 2.35, -10.1, -5.8, -2.8], "RPBE": [0.87, 2.35, -10.0, -5.8, -2.7], "bonds_at_the_saddle": "Si–H 2.94 Å, H–I 1.66 Å", "log10_prefactor": 14.9}], "H2*": [{"step": "H2* → H2(g)", "values": "as above"}, {"step": "H2* → 2 H*", "rev-vdW-DF2": [-0.09, 0.43, 8.0, 8.7, 9.1], "r²SCAN+rVV10": [-0.08, 0.42, 8.2, 8.8, 9.2], "optB88-vdW": [-0.07, 0.51, 7.2, 8.0, 8.5], "RPBE": [-0.02, 0.48, 7.6, 8.3, 8.8], "bonds_at_the_saddle": "H–H 1.12 Å", "log10_prefactor": 12.5}, {"step": "H2* + I* → HI* + H*", "rev-vdW-DF2": [1.43, 1.53, -4.0, -1.3, 0.6], "r²SCAN+rVV10": [1.49, 1.54, -4.2, -1.5, 0.5], "optB88-vdW": [1.49, 1.58, -4.6, -1.8, 0.2], "RPBE": [1.42, 1.52, -3.9, -1.2, 0.7], "bonds_at_the_saddle": "H–H 1.92 Å, H–I 1.67 Å", "log10_prefactor": 12.1}]}, "the_precursor_alone": {"about": "One dose and purge of the precursor on the clean face at 400 °C, in rev-vdW-DF2's simulation.", "gases_given_off_less_taken_up_per_nm2": {"TiI4(g)": -3.5, "TiI3(g)": 1.2}, "left_on_each_nm2": {"SiI*": 4.1, "I*": 2.2, "TiI2*": 0.92, "TiI3*": 0.67, "Si*": 0.29}, "doubt": "For its gases to leave at 400 °C, the model's crowding has to weaken their binding: TiI3's by at least 2.0 eV. On a real face they may stay, or react in another way.", "one_of_its_routes": "TiI4(g) → TiI3(g) + I*", "steps": [{"step": "TiI4(g) → TiI4*", "values": "as above"}, {"step": "TiI4* → TiI3* + I*, with no saddle by assumption", "values": "as above"}, {"step": "TiI3* → TiI3(g)", "rev-vdW-DF2": [4.66, 4.66, -30.2, -21.8, -15.9], "r²SCAN+rVV10": [4.65, 4.65, -30.1, -21.7, -15.8], "optB88-vdW": [4.57, 4.57, -29.2, -21.0, -15.2], "RPBE": [2.96, 2.96, -12.1, -6.8, -3.1], "log10_prefactor": 19.2}]}, "by_thermodynamics": {"about": "Each reactant's most favourable overall reaction by itself or with the film, whatever its rate, among the calculated solids and this network's gases, by rev-vdW-DF2's free energy at 300 °C.", "TiI4": "none", "SiH4": {"reaction": "SiH4(g) → Si(s) + 2 H2(g)", "electronic energy, and free energy at 200, 300 and 400 °C with each gas at 1 bar, in eV": {"rev-vdW-DF2": [-0.24, -0.74, -0.84, -0.94], "r²SCAN+rVV10": [-0.18, -0.69, -0.78, -0.88], "optB88-vdW": [-0.2, -0.7, -0.8, -0.9], "RPBE": [0.0, -0.51, -0.6, -0.7]}, "agreement": "The functionals agree on the sign at 300 °C, where they differ by up to 0.24 eV, or 32% of its mean size."}, "H2": "none"}, "decomposition_in_the_gas": {"method": "Single points in Gaussian bases in our DFT code, on PBE0-D3(BJ) structures, for the single steps that a search with the learned potential OrbMol-v2 found likeliest. Saddles have transition-state theory's rates, and bonds that break without one a ceiling, from rejoining at every collision. The rates are for 10 Pa of the vapour in 100 Pa of N2, and are forward ones alone, so less is lost where the products rejoin. Surfaces, chains and routes of several steps aren't counted, and can be far faster. Against 5 measured rates of silanes' and aluminium alkyls' eliminations at high pressure, the rates were off by a mean factor of 18.1 in ωB97M-V, 19.8 in PBE0-D3(BJ) and 86.0 in r²SCAN-D4. As free-energy barriers, in ωB97M-V, 8 differences between them of over 0.2 eV (0.68 on average) were 29% off, and 100% had the right sign. So ωB97M-V missed our pass mark (tenfold, with differences under 50% off and 85% right in sign). No transition metal's rate was checked, nor the slowing at low pressure. These rates aren't in the simulation.", "TiI4": {"fastest_at_400_°C": "TiI4 → TiI3 + I", "doubts": ["Some of these results are doubtful; see the notes after them."], "log10 of a ceiling on the calculated channels' forward rate per second at 200, 300 and 400 °C": {"ωB97M-V": [-5.8, -2.7, -0.6], "PBE0-D3(BJ)": [-9.5, -5.7, -3.1], "r²SCAN-D4": [-12.3, -7.9, -4.9], "ωB97M(2)": [-12.8, -8.3, -5.2], "CCSD(T)": [-11.4, -7.2, -4.3]}, "notes_on_the_results": {"doubts": ["ωB97M-V's energy of TiI4 → TiI3 + I is 59 kJ/mol below CCSD(T)'s 280 (both electronic), so the main value is unsure."]}}, "SiH4": {"fastest_at_400_°C": "SiH4 → SiH2 + H2", "doubts": ["This molecule is one of the check's. At 837 °C and high pressure, ωB97M-V's rate for single molecules is 7.4 times too slow."], "log10 of the calculated channels' forward rate per second at 200, 300 and 400 °C": {"ωB97M-V": [-13.9, -9.4, -6.3], "PBE0-D3(BJ)": [-14.8, -10.2, -6.9], "r²SCAN-D4": [-15.2, -10.5, -7.2], "ωB97M(2)": [-14.9, -10.2, -7.0], "CCSD(T)": [-14.4, -9.8, -6.7]}}, "H2": {"fastest_at_400_°C": "H2 → 2 H", "log10 of a ceiling on the calculated channels' forward rate per second at 200, 300 and 400 °C": {"ωB97M-V": [-39.8, -31.6, -25.8], "PBE0-D3(BJ)": [-38.0, -30.1, -24.5], "r²SCAN-D4": [-39.4, -31.3, -25.6], "ωB97M(2)": [-39.8, -31.6, -25.8], "CCSD(T)": [-40.2, -31.9, -26.1]}}}}, "simulated_growth": {"about": "Simulated every 25 °C. Growth is the metal's atoms a nm² in the last cycle, and counts from 0.15. It's unlimited, as in chemical vapour deposition, if it's over 30 or if a dose of the precursor by itself still deposits over a quarter as much after 200 to 1,900 s of it, on the shared steps, which lack any traps or routes that this cycle's add. That deposit may then still be changing, by tenfold or more. What one reactant deposits otherwise is named at about that share, and etching is a net loss of the metal. Such rates assume an endless supply of gas. Self-limited growth needn't be saturated, since the cycle may clear the residues that stop a reactant by itself. A window is where growth is self-limited, the metal's share of the deposit is within 9 at.% of the film's, the precursor doesn't go on depositing with its residues, and no foreign solid is named. One is named only if it's favoured at the end of every dose (in unlimited growth, of the precursor's), among the elements and the incomplete set of compounds, nearly all binary, that were calculated. The face also has to hold over one atom a nm² of each of its foreign elements, even if only in whole ligands, so a solid may be favoured within a window too. Of several, the one that gains most for each of its atoms is named, though another may be more stable. All four functionals put every checked deposition from a halide, a carbonyl or RuO4 too far uphill, by about half of its enthalpy's mean size, so a lack of growth, or etching, may be false even where they agree.", "doubt": "Up to 400 °C the film is etched as TiI3 (which is assumed to be as volatile as TiBr3) in only some functionals (375 to 400 °C in RPBE), so that may be their error. Near or below the simulated amounts of Si*, DFT's layers rebuild the face or react, so their saturation is unsure, and a real face may go on reacting. Whether rev-vdW-DF2 has a window rests on which adsorbates are assumed to crowd each other.", "rev-vdW-DF2": {"°C": [100, 150, 200, 250, 300, 350, 400], "Ti in a cycle": [0, 0, 0, 0, 0.29, 1.9, 2.4], "Si in a cycle": [0, 0, 0, 0.0057, 0.58, 3.9, 4.8], "Ti from the precursor alone": [0, 0, 0, 0, 0.0053, -0.0093, -0.044], "at_275_°C_where_the_cycles_give_no_growth": {"left_on_each_nm2": {"Si*": 15, "TiI3*": 1.3, "TiI2*": 0.91, "I*": 0.74}, "most_limiting_step": "TiI* → Ti* + I*, in the dose and purge of H2. Its barrier on the bare face is 0.69 eV. Made ten times faster both ways, it raises the growth a few cycles later from 0.022 to 0.24, the most of 18 tried that pile up no residue. Over the last 20 of 200 more cycles the mean growth is 0.24 with that haste, and 0.022 without. It makes a bare adatom, which real growth may not need."}}, "r²SCAN+rVV10": {"°C": [100, 150, 200, 250, 300, 350, 400], "Ti in a cycle": [0, 0, 0, 0, 0.0094, 0.67, 1.4], "Si in a cycle": [0, 0, 0, 0, 0.019, 1.3, 2.8], "Ti from the precursor alone": [0, 0, 0, 0, -0.027, "etches all within reach", "etches all within reach"], "at_325_°C_where_the_cycles_give_no_growth": {"left_on_each_nm2": {"Si*": 14, "I*": 1.2, "TiI2*": 1.1, "TiI3*": 0.94}, "most_limiting_step": "TiI* → Ti* + I*, in the dose and purge of H2. Its barrier on the bare face is 0.78 eV. Made ten times faster both ways, it raises the growth a few cycles later from 0.083 to 0.53, the most of 17 tried that pile up no residue. Over the last 20 of 200 more cycles the mean growth is 0.53 with that haste, and 0.083 without. It makes a bare adatom, which real growth may not need."}}, "optB88-vdW": {"°C": [100, 150, 200, 250, 300, 350, 400], "Ti in a cycle": [0, 0, 0, 0, 0.23, 1.9, 2.2], "Si in a cycle": [0, 0, 0, 0, 0.46, 3.7, 4.5], "Ti from the precursor alone": [0, 0, 0, 0, 0, -0.029, "etches all within reach"], "at_275_°C_where_the_cycles_give_no_growth": {"left_on_each_nm2": {"Si*": 14, "TiI2*": 1.5, "TiI3*": 0.85, "I*": 0.76}, "most_limiting_step": "TiI* → Ti* + I*, in the dose and purge of H2. Its barrier on the bare face is 0.68 eV. Made ten times faster both ways, it raises the growth a few cycles later from 0.029 to 0.2, the most of 17 tried that pile up no residue. Over the last 20 of 200 more cycles the mean growth is 0.2 with that haste, and 0.029 without. It makes a bare adatom, which real growth may not need."}}, "RPBE": {"outcomes": {"50 to 225 °C": "no growth of TiSi2", "375 to 400 °C": "etching", "425 to 650 °C": "etching; a dose converts or removes nearly all of the main solid within reach, so the amounts may depend on that assumed depth"}, "°C": [100, 150, 200, 250, 300, 350, 400], "Ti in a cycle": [0, 0, 0, 0.29, 1.4, 0.51, -3.6], "Si in a cycle": [0, 0, 0.0088, 0.58, 2.7, 1.0, -7.2], "Ti from the precursor alone": [0, 0, 0, -0.067, "etches all within reach", "etches all within reach", "etches all within reach"], "at_225_°C_where_the_cycles_give_no_growth": {"left_on_each_nm2": {"Si*": 14, "TiI2*": 2.7, "I*": 0.21}, "most_limiting_step": "TiI* → Ti* + I*, in the dose and purge of H2. Its barrier on the bare face is 0.69 eV. Made ten times faster both ways, it raises the growth a few cycles later from 0.032 to 0.15, the most of 11 tried that pile up no residue. Over the last 20 of 200 more cycles the mean growth is 0.15 with that haste, and 0.032 without. It makes a bare adatom, which real growth may not need."}}, "rev-vdW-DF2, if every adsorbate crowds every other": {"50 to 650 °C": "no growth of TiSi2"}}, "one_simulated_cycle": {"about": "Cycle 6 of rev-vdW-DF2's simulation at 350 °C, on each nm². Only the largest amounts are given.", "doses": [{"dose": "TiI4", "gases_given_off_less_taken_up": {"TiI4(g)": -2.5, "SiI2(g)": 2.1, "SiI4(g)": 0.88, "TiI3(g)": 0.21}, "left_after_its_purge": {"Si*": 7.2, "I*": 4.8, "SiI*": 1.5, "TiI2*": 0.29}, "change_in_solids": {"TiSi2(s)": 1.8, "TiSi(s)": 0.098}}, {"dose": "SiH4", "gases_given_off_less_taken_up": {"H2(g)": 14, "SiH4(g)": -7.0, "TiI4(g)": 0.32, "SiH3I(g)": 0.15, "SiI2(g)": 0.027, "SiI4(g)": 0.01}, "left_after_its_purge": {"Si*": 15, "I*": 5.4}, "change_in_solids": {"TiSi2(s)": 0.15, "TiSi(s)": -0.098}}, {"dose": "H2", "gases_given_off_less_taken_up": {"HI(g)": 0.023, "H2(g)": -0.011}, "left_after_its_purge": {"Si*": 15, "I*": 5.4}, "change_in_solids": {}}]}, "simulated_window_up_to_400_°C": {"rev-vdW-DF2": "300 to 400 °C", "r²SCAN+rVV10": "350 to 400 °C", "optB88-vdW": "300 to 400 °C", "RPBE": "250 to 350 °C", "agreement": "All have one, and share 350 °C.", "rev-vdW-DF2, if every adsorbate crowds every other": "none", "rev-vdW-DF2, if the steps whose tops weren't found have no barrier": "300 to 400 °C", "rev-vdW-DF2, if a metal atom can join or leave the film with one halogen, as at a kink": "200 to 400 °C"}}